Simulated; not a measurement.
{"formula": "ScIn7", "space_group": "Fm-3m", "property": "electric field gradients and quadrupole couplings", "method": {"name": "r²SCAN", "program": "dft", "known_error": "In our tests on 74 crystals, 83 quadrupole couplings of various elements lay typically 10% from the measured ones, and within 25% four times in five, though small ones can be far off."}, "notes": ["The gradients are for atoms at rest. Vzz is the tensor's principal value of largest size. A coupling is the size of eQVzz/h, for the isotope's tabulated quadrupole moment Q (Stone, IAEA, INDC(NDS)-0833, 2021). A site's number counts its element's sites in the structure's order.", "Spin–orbit coupling is left out, which can move the gradients at and beside In. In our tests it moved some heavy elements' by next to nothing, and Bi's in Bi₂Se₃ by over half."], "caution": "Some of these results are doubtful; see the notes after them.", "structure": {"cell": {"a": 9.237}, "sites": [["Sc", "4a", 0, 0, 0], ["In", "4b", 0.5, 0.5, 0.5], ["In", "24d", 0, 0.25, 0.25]], "relaxed_in": "r²SCAN", "starting_structure": "a calculated one from the Alexandria database"}, "values": {"sites": {"Sc": {"Vzz_1e21_V_per_m2": 0.0}, "In1": {"Vzz_1e21_V_per_m2": 0.0}, "In2": {"Vzz_1e21_V_per_m2": -8.99, "asymmetry": 0.03, "Vzz_axis": "along ⟨110⟩ (towards a neighbouring Sc)", "isotope": "115In", "quadrupole_coupling_size_MHz": 168, "highest_NQR_line_MHz": 28.0}}}, "ground_state": {"method": "r²SCAN", "program": "dft", "energy_above_hull_meV_per_atom": 53, "magnetic_order": "none"}, "notes_on_the_results": {"notes": ["By Löwdin's projections, In2's p orbital along the axis of Vzz holds 0.75 electrons, and the two across it 0.58 each on average. These counts move charge from anions to cations, so they compare only between sites with like neighbours, and to about 0.03 electron. In our tests an imbalance of under 0.2 electron followed the gradient poorly."]}, "run_times": {"this_property": ["r²SCAN single point with electric field gradients, 2 runs (8 atoms): 9 s (1,024 k-points) and 18 s (13×13×13 k-mesh) on 4 vCPUs (AMD EPYC).", "r²SCAN single point (8 atoms, 8×8×8 k-mesh): 10 s on 4 vCPUs (AMD EPYC).", "Together these used 2.5 vCPU-minutes."]}}